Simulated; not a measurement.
{"material": "amorphous ZrO₂ on InGaAs₂", "family": "amorphous insulators on silicon, germanium and other cubic channels", "design": {"channel": "InGaAs2", "host": "Zr", "guest": null, "share": 0.4, "nitrogen": 0}, "what": "one periodic stack of amorphous ZrO₂ and InGaAs₂(001), with two interfaces", "formula": "Ga24In24Zr46As40O104", "method": "A stack is periodic, with two abrupt interfaces on InGaAs₂(001), and has no native oxide, interlayer, hydrogen or fixed charge. Both of the channel's faces end in Ga and In. The insulator has just enough extra anions to take the electrons of the faces' cut bonds. The channel is an unstrained, ordered cell of eight atoms, and not a random alloy. The insulator was melted and quenched between the faces by the learned potential PET-MAD, with every mass set to 25 u, under restraints that keep the channel whole, its back bonds free of anions, the anions apart and the film unpolarised. Then r²SCAN relaxed it for up to about eight steps at one k-point, with the channel's inner planes held, and lined up the two sides by the potentials at their atoms. The insulator's edges are medians over 6 cells of the glass alone, which PET-MAD quenched and r²SCAN relaxed. They are from PBE0 with 1/ε∞ of exact exchange, in one snapshot of PET-MAD's zero-point and 300 K vibrations. The channel's edges are HSE06's at r²SCAN's lattice, with the valence edge raised as spin–orbit coupling raises r²SCAN's. The code is our DFT code, but for the channel's lattice and spin–orbit shift and the glass's ε∞, which are VASP's.", "check_against_measurements": {"summary": "This method failed its check, against internal photoemission from one group on 12 channels and photoemission from seven groups on silicon. Between channels, a change in the insulator's conduction edge over the channel's valence edge was 0.68 eV off (root mean square), where 0.5 was allowed and predicting no change gives 0.70. A change of insulator was 0.69 eV off for electrons, against 0.64, and 0.87 for holes, against 0.92. Without silica, both were about twice as far off as predicting no change. Against internal photoemission, the conduction edges of insulators other than silica lay 0.5 eV too low on silicon, on average, and 0.5 eV too high on germanium. Barriers for holes were 0.7 eV too high on average, and Al₂O₃'s and HfO₂'s on silicon 0.9 to 2.3 eV too high. Nine of the alloy channels weren't compared, SiGe among them. The channel's gap, which the barrier for electrons subtracts, is unchecked, as are the density, the permittivity and the bonds.", "properties": {}}, "caveats": ["The potential feels no long-range field, and it sets where the ions near the interface end up, and so the interface's dipole. Melting eight pairs again in r²SCAN moved their mean barriers by up to 0.7 eV, and the standard errors leave that out.", "A stack has a gap if r²SCAN gives it over 0.3 eV at its one k-point. The others are averaged in, and the mean is unsound if they are the majority.", "By our own rule, a cell is partly crystallised if its cations' strongest Bragg peak is over half a perfect crystal's. Glassy ones have 0.15 to 0.4 of it, and some lie between.", "The hybrid's gaps of these glasses can miss those of real films by about 2 eV either way. Silica's is 9.9 eV against a measured 8.9 (Afanas'ev and Stesmans, 2000)."], "this_stack": {"electron_barrier_ev": 2.378, "hole_barrier_ev": 2.55, "r2scan_gap_at_one_k_point_ev": 1.388}, "mean_of_all_stacks": {"electron_barrier_ev": 2.335, "hole_barrier_ev": 2.592, "percent_with_a_gap": 100.0}, "partly_crystallised": false, "strongest_bragg_peak_of_the_cations": 0.209, "mean_atom_of_the_channel_faces": {"bonds_to_insulator_anions": 2.125, "bonds_to_insulator_cations": 0.0, "bonds_along_the_face": 0.0, "share_with_under_four_bonds": 0.062}, "largest_force_left_ev_angstrom": 1.12, "quench_ps": 13.8, "structure_from_learned_potential": {"lattice_angstrom": [[11.782, 0.0, 0.0], [0.0, 11.782, 0.0], [0.0, 0.0, 31.317]], "sites_fractional": [["Ga", 0.9864, 0.9817, 0.463], ["In", 0.2456, 0.2842, 0.4749], ["Ga", 0.9617, 0.4851, 0.462], ["In", 0.2711, 0.7689, 0.4724], ["Ga", 0.4821, 0.0065, 0.4763], ["In", 0.7541, 0.2505, 0.474], ["Ga", 0.4886, 0.4457, 0.483], ["In", 0.7583, 0.7759, 0.4724], ["As", 0.1107, 0.3848, 0.4209], ["As", 0.3742, 0.1369, 0.4287], ["As", 0.1197, 0.8668, 0.4223], ["As", 0.3967, 0.6183, 0.4325], ["As", 0.61, 0.3633, 0.4263], ["As", 0.88, 0.1232, 0.4231], ["As", 0.6049, 0.8827, 0.4286], ["As", 0.8656, 0.6311, 0.4215], ["Ga", 0.0001, 0.2504, 0.3764], ["In", 0.2528, 0.0033, 0.3778], ["Ga", 0.9987, 0.7471, 0.3757], ["In", 0.2574, 0.5094, 0.3785], ["Ga", 0.4947, 0.2455, 0.3774], ["In", 0.7449, 0.9968, 0.3769], ["Ga", 0.4968, 0.7466, 0.3799], ["In", 0.74, 0.4931, 0.3762], ["As", 0.1151, 0.125, 0.3292], ["As", 0.385, 0.375, 0.3292], ["As", 0.1151, 0.625, 0.3292], ["As", 0.385, 0.875, 0.3292], ["As", 0.6151, 0.125, 0.3292], ["As", 0.885, 0.375, 0.3292], ["As", 0.6151, 0.625, 0.3292], ["As", 0.885, 0.875, 0.3292], ["Ga", 0.0, 0.0, 0.2821], ["In", 0.25, 0.25, 0.2821], ["Ga", 0.0, 0.5, 0.2821], ["In", 0.25, 0.75, 0.2821], ["Ga", 0.5, 0.0, 0.2821], ["In", 0.75, 0.25, 0.2821], ["Ga", 0.5, 0.5, 0.2821], ["In", 0.75, 0.75, 0.2821], ["As", 0.1151, 0.375, 0.2351], ["As", 0.385, 0.125, 0.2351], ["As", 0.1151, 0.875, 0.2351], ["As", 0.385, 0.625, 0.2351], ["As", 0.6151, 0.375, 0.2351], ["As", 0.885, 0.125, 0.2351], ["As", 0.6151, 0.875, 0.2351], ["As", 0.885, 0.625, 0.2351], ["Ga", 0.0, 0.25, 0.1881], ["In", 0.25, 0.0, 0.1881], ["Ga", 0.0, 0.75, 0.1881], ["In", 0.25, 0.5, 0.1881], ["Ga", 0.5, 0.25, 0.1881], ["In", 0.75, 0.0, 0.1881], ["Ga", 0.5, 0.75, 0.1881], ["In", 0.75, 0.5, 0.1881], ["As", 0.1151, 0.125, 0.1411], ["As", 0.385, 0.375, 0.1411], ["As", 0.1151, 0.625, 0.1411], ["As", 0.385, 0.875, 0.1411], ["As", 0.6151, 0.125, 0.1411], ["As", 0.885, 0.375, 0.1411], ["As", 0.6151, 0.625, 0.1411], ["As", 0.885, 0.875, 0.1411], ["Ga", 0.0043, 0.0002, 0.0943], ["In", 0.2419, 0.2576, 0.092], ["Ga", 0.0013, 0.5008, 0.0918], ["In", 0.253, 0.746, 0.0908], ["Ga", 0.4983, 0.0043, 0.0964], ["In", 0.7499, 0.2515, 0.0938], ["Ga", 0.5046, 0.4976, 0.0931], ["In", 0.7496, 0.7475, 0.095], ["As", 0.1257, 0.3898, 0.0377], ["As", 0.3893, 0.1302, 0.0491], ["As", 0.1252, 0.8863, 0.0451], ["As", 0.4067, 0.6298, 0.0442], ["As", 0.6314, 0.3872, 0.0448], ["As", 0.8774, 0.1137, 0.0477], ["As", 0.6184, 0.8837, 0.0508], ["As", 0.8752, 0.6208, 0.0471], ["Ga", 0.9828, 0.258, 0.0093], ["In", 0.2993, 0.9898, 0.9946], ["Ga", 0.9807, 0.7634, 0.0069], ["In", 0.3228, 0.4954, 0.9865], ["Ga", 0.5092, 0.2543, 0.0048], ["In", 0.7586, 0.9647, 0.9937], ["Ga", 0.5244, 0.7814, 0.9922], ["In", 0.7512, 0.5187, 0.9839], ["Zr", 0.7809, 0.0862, 0.8393], ["Zr", 0.4742, 0.8086, 0.6831], ["Zr", 0.1355, 0.9773, 0.649], ["O", 0.5436, 0.2422, 0.7918], ["Zr", 0.0622, 0.4846, 0.6397], ["O", 0.7584, 0.721, 0.7941], ["O", 0.1222, 0.2532, 0.5231], ["O", 0.8975, 0.527, 0.946], ["O", 0.2359, 0.5812, 0.9349], ["O", 0.7125, 0.2452, 0.5396], ["Zr", 0.8833, 0.7645, 0.8398], ["O", 0.9217, 0.273, 0.9558], ["Zr", 0.8124, 0.4048, 0.6997], ["O", 0.4813, 0.4665, 0.6502], ["O", 0.9581, 0.2095, 0.5835], ["O", 0.8744, 0.8625, 0.6254], ["O", 0.9175, 0.4318, 0.7543], ["Zr", 0.3545, 0.6099, 0.8815], ["O", 0.1174, 0.1393, 0.6302], ["Zr", 0.6959, 0.1684, 0.747], ["O", 0.0777, 0.6746, 0.9735], ["O", 0.3171, 0.6888, 0.6883], ["O", 0.9393, 0.3645, 0.6566], ["O", 0.5876, 0.175, 0.961], ["O", 0.7194, 0.7439, 0.6504], ["Zr", 0.3872, 0.152, 0.8057], ["O", 0.6906, 0.415, 0.6471], ["O", 0.2923, 0.1648, 0.7504], ["O", 0.4344, 0.0171, 0.7657], ["Zr", 0.4099, 0.8813, 0.8071], ["O", 0.5665, 0.1421, 0.7007], ["O", 0.5442, 0.0537, 0.5278], ["O", 0.1983, 0.6024, 0.6209], ["Zr", 0.8668, 0.6088, 0.5624], ["Zr", 0.751, 0.2138, 0.934], ["O", 0.3607, 0.9153, 0.493], ["O", 0.0941, 0.2581, 0.7205], ["O", 0.5923, 0.4775, 0.861], ["O", 0.8162, 0.2038, 0.7943], ["O", 0.797, 0.105, 0.6383], ["O", 0.8182, 0.8706, 0.8886], ["Zr", 0.5223, 0.4043, 0.9165], ["O", 0.7782, 0.0242, 0.725], ["Zr", 0.116, 0.1149, 0.5616], ["O", 0.8275, 0.2472, 0.8796], ["O", 0.4972, 0.8223, 0.5577], ["O", 0.3657, 0.7004, 0.8204], ["Zr", 0.9192, 0.9033, 0.555], ["O", 0.4533, 0.5551, 0.9314], ["O", 0.3439, 0.4856, 0.7267], ["O", 0.8488, 0.8313, 0.7158], ["O", 0.8958, 0.873, 0.4887], ["O", 0.5888, 0.2445, 0.6095], ["O", 0.9405, 0.6064, 0.621], ["O", 0.8984, 0.3503, 0.4847], ["O", 0.2743, 0.06, 0.5619], ["Zr", 0.946, 0.1829, 0.6513], ["O", 0.3645, 0.8175, 0.9771], ["O", 0.853, 0.9203, 0.8002], ["O", 0.9401, 0.0667, 0.8601], ["Zr", 0.6675, 0.3915, 0.5763], ["Zr", 0.1543, 0.7434, 0.8306], ["O", 0.4456, 0.0183, 0.8489], ["O", 0.8321, 0.4327, 0.5699], ["O", 0.7624, 0.6611, 0.8708], ["O", 0.7891, 0.0105, 0.5519], ["Zr", 0.625, 0.6499, 0.8285], ["O", 0.6395, 0.9411, 0.613], ["Zr", 0.3938, 0.6332, 0.755], ["Zr", 0.0431, 0.5574, 0.9221], ["O", 0.9904, 0.029, 0.6841], ["O", 0.375, 0.8123, 0.7448], ["Zr", 0.9983, 0.2413, 0.8935], ["Zr", 0.4962, 0.0993, 0.9052], ["Zr", 0.0454, 0.5593, 0.7589], ["O", 0.0975, 0.3914, 0.8981], ["O", 0.421, 0.3512, 0.9697], ["O", 0.0673, 0.8492, 0.756], ["O", 0.5311, 0.6504, 0.7128], ["O", 0.6081, 0.8908, 0.9516], ["Zr", 0.6322, 0.5875, 0.6593], ["Zr", 0.3483, 0.9051, 0.5592], ["Zr", 0.3993, 0.0823, 0.7056], ["Zr", 0.7029, 0.876, 0.764], ["O", 0.0858, 0.1005, 0.9075], ["O", 0.1126, 0.897, 0.9436], ["Zr", 0.1968, 0.3934, 0.8393], ["O", 0.9685, 0.5383, 0.5178], ["O", 0.5824, 0.4578, 0.5293], ["Zr", 0.1144, 0.0398, 0.8359], ["Zr", 0.6856, 0.7661, 0.9169], ["O", 0.6521, 0.6715, 0.9695], ["Zr", 0.1416, 0.7502, 0.5943], ["O", 0.6776, 0.3826, 0.9431], ["O", 0.5644, 0.8027, 0.7976], ["O", 0.0794, 0.4265, 0.5834], ["O", 0.254, 0.7583, 0.8875], ["O", 0.5502, 0.7247, 0.8797], ["Zr", 0.1943, 0.7999, 0.7182], ["O", 0.6181, 0.8797, 0.707], ["Zr", 0.9839, 0.2677, 0.7677], ["O", 0.356, 0.3937, 0.5011], ["Zr", 0.9646, 0.9546, 0.9164], ["O", 0.0509, 0.276, 0.8309], ["Zr", 0.9737, 0.3463, 0.5452], ["O", 0.3825, 0.2574, 0.685], ["O", 0.034, 0.0867, 0.7807], ["O", 0.5105, 0.708, 0.6323], ["O", 0.3709, 0.0599, 0.9414], ["Zr", 0.3271, 0.5346, 0.6619], ["O", 0.4295, 0.9629, 0.6634], ["O", 0.7862, 0.5768, 0.6944], ["O", 0.5172, 0.5431, 0.7895], ["O", 0.1911, 0.5636, 0.8473], ["O", 0.066, 0.9424, 0.5896], ["O", 0.6614, 0.335, 0.7211], ["O", 0.6698, 0.0987, 0.8892], ["O", 0.2446, 0.1488, 0.8407], ["O", 0.2009, 0.4207, 0.672], ["Zr", 0.2521, 0.3232, 0.7287], ["Zr", 0.6587, 0.0956, 0.5715], ["Zr", 0.5502, 0.3014, 0.6682], ["O", 0.237, 0.775, 0.5401], ["O", 0.0425, 0.8763, 0.8544], ["O", 0.1387, 0.4197, 0.7764], ["O", 0.2347, 0.9043, 0.8168], ["O", 0.9989, 0.6705, 0.8029], ["O", 0.9929, 0.7414, 0.5607], ["Zr", 0.6313, 0.7739, 0.588], ["O", 0.842, 0.0627, 0.9457], ["O", 0.8871, 0.8502, 0.9715], ["Zr", 0.8915, 0.7182, 0.6698], ["O", 0.861, 0.2311, 0.7151], ["O", 0.3646, 0.441, 0.8656], ["Zr", 0.7555, 0.945, 0.6619], ["O", 0.2331, 0.9639, 0.702], ["O", 0.0121, 0.6813, 0.8824], ["Zr", 0.4945, 0.3895, 0.818], ["O", 0.1994, 0.6648, 0.7648], ["O", 0.2601, 0.8644, 0.6154], ["O", 0.4837, 0.2591, 0.8783], ["O", 0.6847, 0.5901, 0.5934], ["Zr", 0.2118, 0.7662, 0.9489], ["O", 0.0846, 0.8025, 0.6639], ["O", 0.7659, 0.7497, 0.5418], ["O", 0.6642, 0.033, 0.7936], ["O", 0.0265, 0.0234, 0.5181], ["O", 0.3333, 0.335, 0.7974], ["Zr", 0.9529, 0.9665, 0.7444], ["O", 0.0226, 0.6019, 0.6991]]}, "structure_after_r2scan": {"lattice_angstrom": [[11.782, 0.0, 0.0], [0.0, 11.782, 0.0], [0.0, 0.0, 31.317]], "sites_fractional": [["Ga", 0.9875, 0.9765, 0.4637], ["In", 0.2465, 0.2817, 0.4742], ["Ga", 0.963, 0.4829, 0.461], ["In", 0.2699, 0.7622, 0.473], ["Ga", 0.4818, 0.0022, 0.4756], ["In", 0.757, 0.2472, 0.4734], ["Ga", 0.4897, 0.4442, 0.4825], ["In", 0.7587, 0.773, 0.4727], ["As", 0.1112, 0.3824, 0.4203], ["As", 0.3758, 0.1358, 0.4286], ["As", 0.1202, 0.8624, 0.4226], ["As", 0.3992, 0.6172, 0.4319], ["As", 0.6115, 0.3605, 0.4261], ["As", 0.8836, 0.1204, 0.4234], ["As", 0.6061, 0.8805, 0.4285], ["As", 0.8665, 0.63, 0.4214], ["Ga", 0.9997, 0.2494, 0.3763], ["In", 0.2517, 0.0013, 0.3784], ["Ga", 0.998, 0.7464, 0.3755], ["In", 0.2575, 0.5087, 0.3787], ["Ga", 0.4951, 0.2452, 0.3772], ["In", 0.7456, 0.9967, 0.3773], ["Ga", 0.4957, 0.7462, 0.3794], ["In", 0.7398, 0.4925, 0.3766], ["As", 0.1151, 0.125, 0.3292], ["As", 0.385, 0.375, 0.3292], ["As", 0.1151, 0.625, 0.3292], ["As", 0.385, 0.875, 0.3292], ["As", 0.6151, 0.125, 0.3292], ["As", 0.885, 0.375, 0.3292], ["As", 0.6151, 0.625, 0.3292], ["As", 0.885, 0.875, 0.3292], ["Ga", 0.0, 0.0, 0.2821], ["In", 0.25, 0.25, 0.2821], ["Ga", 0.0, 0.5, 0.2821], ["In", 0.25, 0.75, 0.2821], ["Ga", 0.5, 0.0, 0.2821], ["In", 0.75, 0.25, 0.2821], ["Ga", 0.5, 0.5, 0.2821], ["In", 0.75, 0.75, 0.2821], ["As", 0.1151, 0.375, 0.2351], ["As", 0.385, 0.125, 0.2351], ["As", 0.1151, 0.875, 0.2351], ["As", 0.385, 0.625, 0.2351], ["As", 0.6151, 0.375, 0.2351], ["As", 0.885, 0.125, 0.2351], ["As", 0.6151, 0.875, 0.2351], ["As", 0.885, 0.625, 0.2351], ["Ga", 0.0, 0.25, 0.1881], ["In", 0.25, 0.0, 0.1881], ["Ga", 0.0, 0.75, 0.1881], ["In", 0.25, 0.5, 0.1881], ["Ga", 0.5, 0.25, 0.1881], ["In", 0.75, 0.0, 0.1881], ["Ga", 0.5, 0.75, 0.1881], ["In", 0.75, 0.5, 0.1881], ["As", 0.1151, 0.125, 0.1411], ["As", 0.385, 0.375, 0.1411], ["As", 0.1151, 0.625, 0.1411], ["As", 0.385, 0.875, 0.1411], ["As", 0.6151, 0.125, 0.1411], ["As", 0.885, 0.375, 0.1411], ["As", 0.6151, 0.625, 0.1411], ["As", 0.885, 0.875, 0.1411], ["Ga", 0.0114, 0.9934, 0.0952], ["In", 0.2473, 0.2528, 0.0899], ["Ga", 0.002, 0.4957, 0.0899], ["In", 0.2537, 0.7472, 0.0918], ["Ga", 0.4952, 0.0021, 0.0922], ["In", 0.7514, 0.2516, 0.0928], ["Ga", 0.511, 0.4881, 0.0941], ["In", 0.7492, 0.7482, 0.0931], ["As", 0.1304, 0.38, 0.0333], ["As", 0.3734, 0.1155, 0.0422], ["As", 0.1304, 0.8857, 0.0441], ["As", 0.3963, 0.6079, 0.0476], ["As", 0.6266, 0.3769, 0.0413], ["As", 0.8933, 0.1169, 0.0498], ["As", 0.6137, 0.8766, 0.0442], ["As", 0.8729, 0.6139, 0.0455], ["Ga", 0.0018, 0.234, 0.9991], ["In", 0.2324, 0.0286, 0.9771], ["Ga", 0.9911, 0.7553, 0.0099], ["In", 0.3271, 0.4801, 0.9835], ["Ga", 0.5032, 0.2367, 0.0013], ["In", 0.7825, 0.9715, 0.0028], ["Ga", 0.5102, 0.7321, 0.0005], ["In", 0.7477, 0.5075, 0.9809], ["Zr", 0.8081, 0.0809, 0.8383], ["Zr", 0.4903, 0.8005, 0.6829], ["Zr", 0.1552, 0.9784, 0.6486], ["O", 0.5466, 0.2336, 0.7859], ["Zr", 0.0655, 0.4851, 0.6399], ["O", 0.7706, 0.7125, 0.795], ["O", 0.1229, 0.2492, 0.522], ["O", 0.8974, 0.5218, 0.9465], ["O", 0.2445, 0.5743, 0.9341], ["O", 0.7095, 0.2334, 0.538], ["Zr", 0.8943, 0.7563, 0.8427], ["O", 0.9173, 0.2775, 0.953], ["Zr", 0.817, 0.395, 0.6988], ["O", 0.482, 0.4568, 0.6501], ["O", 0.9584, 0.2062, 0.5821], ["O", 0.865, 0.8475, 0.6249], ["O", 0.9198, 0.4287, 0.7529], ["Zr", 0.3747, 0.6065, 0.8831], ["O", 0.1216, 0.1389, 0.6285], ["Zr", 0.6962, 0.165, 0.7492], ["O", 0.0839, 0.6736, 0.9725], ["O", 0.3225, 0.6884, 0.6893], ["O", 0.9441, 0.3606, 0.6552], ["O", 0.5902, 0.1668, 0.957], ["O", 0.7029, 0.7415, 0.6543], ["Zr", 0.391, 0.1413, 0.8128], ["O", 0.6923, 0.4027, 0.6452], ["O", 0.3023, 0.16, 0.7539], ["O", 0.4446, 0.012, 0.7701], ["Zr", 0.424, 0.8695, 0.8085], ["O", 0.577, 0.1333, 0.6994], ["O", 0.5288, 0.0396, 0.5312], ["O", 0.1987, 0.6049, 0.6215], ["Zr", 0.8716, 0.6039, 0.5612], ["Zr", 0.7575, 0.2103, 0.93], ["O", 0.36, 0.91, 0.4903], ["O", 0.1027, 0.2545, 0.7222], ["O", 0.6008, 0.4597, 0.8584], ["O", 0.8218, 0.2045, 0.794], ["O", 0.8009, 0.0946, 0.6372], ["O", 0.8375, 0.8655, 0.8918], ["Zr", 0.518, 0.379, 0.9125], ["O", 0.7834, 0.0203, 0.7255], ["Zr", 0.1172, 0.1111, 0.5611], ["O", 0.8554, 0.2326, 0.8773], ["O", 0.5033, 0.81, 0.5546], ["O", 0.3751, 0.6868, 0.8185], ["Zr", 0.9202, 0.8969, 0.556], ["O", 0.4632, 0.5324, 0.933], ["O", 0.3492, 0.4799, 0.7265], ["O", 0.8562, 0.8259, 0.7157], ["O", 0.8972, 0.8676, 0.489], ["O", 0.5898, 0.2332, 0.6084], ["O", 0.9385, 0.604, 0.6204], ["O", 0.8998, 0.3481, 0.4837], ["O", 0.2745, 0.0576, 0.5594], ["Zr", 0.9487, 0.1779, 0.6495], ["O", 0.3811, 0.7732, 0.9702], ["O", 0.8662, 0.9183, 0.8024], ["O", 0.9844, 0.0596, 0.867], ["Zr", 0.6694, 0.3808, 0.575], ["Zr", 0.1667, 0.7245, 0.8294], ["O", 0.4506, 0.0011, 0.8506], ["O", 0.8313, 0.4278, 0.5671], ["O", 0.7608, 0.6635, 0.8729], ["O", 0.7824, 0.9971, 0.5509], ["Zr", 0.635, 0.6356, 0.8278], ["O", 0.6341, 0.9349, 0.6142], ["Zr", 0.4007, 0.6259, 0.7546], ["Zr", 0.0459, 0.5487, 0.925], ["O", 0.9988, 0.0254, 0.6807], ["O", 0.3917, 0.8075, 0.7443], ["Zr", 0.018, 0.2315, 0.8962], ["Zr", 0.5145, 0.0569, 0.9089], ["Zr", 0.0485, 0.5559, 0.7567], ["O", 0.1083, 0.385, 0.9002], ["O", 0.4157, 0.331, 0.9654], ["O", 0.0816, 0.8744, 0.7605], ["O", 0.5352, 0.6394, 0.7115], ["O", 0.5966, 0.9119, 0.9253], ["Zr", 0.6259, 0.5735, 0.6576], ["Zr", 0.36, 0.9071, 0.5565], ["Zr", 0.4085, 0.0757, 0.7103], ["Zr", 0.7152, 0.8714, 0.7672], ["O", 0.0783, 0.116, 0.942], ["O", 0.1327, 0.8993, 0.941], ["Zr", 0.2026, 0.393, 0.8393], ["O", 0.9726, 0.5349, 0.5168], ["O", 0.5838, 0.4499, 0.5289], ["Zr", 0.1161, 0.9978, 0.8204], ["Zr", 0.6756, 0.769, 0.9155], ["O", 0.6451, 0.6789, 0.9691], ["Zr", 0.1484, 0.7549, 0.5943], ["O", 0.6782, 0.3723, 0.9386], ["O", 0.5783, 0.7932, 0.7995], ["O", 0.0788, 0.4273, 0.583], ["O", 0.2658, 0.7491, 0.8861], ["O", 0.5427, 0.7, 0.8784], ["Zr", 0.2114, 0.8107, 0.7227], ["O", 0.6256, 0.8782, 0.7114], ["Zr", 0.992, 0.269, 0.7693], ["O", 0.3544, 0.3959, 0.4989], ["Zr", 0.9717, 0.9538, 0.9234], ["O", 0.0622, 0.2786, 0.8311], ["Zr", 0.9779, 0.3438, 0.5443], ["O", 0.388, 0.2475, 0.6866], ["O", 0.0188, 0.0895, 0.7783], ["O", 0.5049, 0.6951, 0.6302], ["O", 0.37, 0.0473, 0.938], ["Zr", 0.3302, 0.536, 0.6616], ["O", 0.4344, 0.9526, 0.6675], ["O", 0.7803, 0.5675, 0.6925], ["O", 0.5275, 0.5339, 0.7872], ["O", 0.1997, 0.5576, 0.8462], ["O", 0.0657, 0.9376, 0.5921], ["O", 0.6657, 0.3292, 0.7204], ["O", 0.6854, 0.1071, 0.8827], ["O", 0.2352, 0.1068, 0.8382], ["O", 0.2036, 0.4223, 0.6723], ["Zr", 0.2601, 0.3165, 0.7302], ["Zr", 0.6552, 0.0852, 0.5716], ["Zr", 0.5545, 0.2904, 0.6679], ["O", 0.2432, 0.7735, 0.5403], ["O", 0.0557, 0.8544, 0.8516], ["O", 0.1426, 0.4189, 0.7755], ["O", 0.2496, 0.8772, 0.8102], ["O", 0.0055, 0.6652, 0.8009], ["O", 0.9984, 0.7385, 0.5603], ["Zr", 0.6317, 0.7643, 0.588], ["O", 0.839, 0.0584, 0.9473], ["O", 0.9063, 0.8579, 0.9768], ["Zr", 0.8755, 0.7042, 0.67], ["O", 0.8667, 0.2264, 0.7131], ["O", 0.3758, 0.4391, 0.8648], ["Zr", 0.7518, 0.9395, 0.6625], ["O", 0.2436, 0.9763, 0.704], ["O", 0.0117, 0.6608, 0.8818], ["Zr", 0.5007, 0.3787, 0.8151], ["O", 0.2023, 0.6633, 0.7627], ["O", 0.2706, 0.8707, 0.6124], ["O", 0.477, 0.2417, 0.8692], ["O", 0.6871, 0.5861, 0.5941], ["Zr", 0.2269, 0.7555, 0.9479], ["O", 0.1124, 0.8105, 0.6682], ["O", 0.7671, 0.7404, 0.5411], ["O", 0.6789, 0.0295, 0.7963], ["O", 0.0256, 0.0166, 0.5191], ["O", 0.3334, 0.326, 0.7994], ["Zr", 0.9533, 0.9683, 0.7386], ["O", 0.0146, 0.598, 0.6972]]}, "definitions": "The barrier for holes is the channel's valence edge less the insulator's, and that for electrons is the insulator's conduction edge less the channel's. By our own rule, the glass's valence edge passes over one filled level for every 20 anions, which in oxides usually puts it 0.2 to 0.7 eV under the highest, and with nitrogen can put it further. Its conduction edge passes over up to as many empty levels that are spread over fewer than ten atoms.", "run_times": ["r²SCAN and HSE06 on the channel's crystal in our DFT code (8 atoms): 279 s on 16 vCPUs (AMD EPYC).", "melt, quench and vibrations of the glass with PET-MAD, 6 runs (99 atoms): 888 to 1,535 s each on 4 vCPUs (AMD EPYC, Intel Xeon).", "r²SCAN relaxation of the glass in our DFT code, 6 runs (99 atoms): 70 to 394 s each on 16 vCPUs (AMD EPYC, Intel Xeon).", "levels of the glass in our DFT code, once with HSE06 and twice with dielectric-dependent PBE0, 6 runs (99 atoms): 195 to 486 s each on 16 vCPUs (AMD EPYC, Intel Xeon).", "melt and quench of the insulator on the channel with PET-MAD, 10 runs (238 atoms): 619 to 1,355 s each on 16 vCPUs (AMD EPYC, Intel Xeon).", "r²SCAN relaxation of the stack in our DFT code, 10 runs (238 atoms): 275 to 543 s each on 16 vCPUs (AMD EPYC, Intel Xeon)."]}